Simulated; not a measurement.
{"formula": "SrLa2P", "space_group": "R3m", "property": "relaxed structure and formation energy", "method": {"name": "r²SCAN+rVV10", "program": "dft"}, "notes": ["A learned potential took the relaxation's first steps, and DFT finished it. No distortion of lower symmetry was looked for, except any that an order of spins or orbitals brings, so the crystal may be unstable against one.", "The hull is built from a list of measured and predicted phases of these elements, in the same method. Most of those were relaxed by a learned potential and then loosely by DFT, which in a few left the potential's cell as it was.", "The states at the Fermi level are averaged over about 0.1 eV.", "A label such as La1 counts that element's sites, in the structure's order.", "Our list of phases has no other structure of this formula, so none was compared.", "r²SCAN+rVV10 can give a metal moments that are too large, or that the real one lacks, and can choose the wrong order."], "values": {"formation_energy_eV_per_atom": -0.86, "energy_above_hull_meV_per_atom": 55, "cohesive_energy_eV_per_atom": 4.35, "band_gap_eV": 0.0, "states_at_fermi_level_per_eV_per_atom": 0.31, "unenhanced_sommerfeld_coefficient_mJ_per_K2_per_mol_of_atoms": 0.73, "density_g_per_cm3": 4.22, "volume_Å3_per_atom": 38.96, "magnetic_order": "ferromagnetic", "kind_of_order_is_decided_in_this_method": true, "net_moment_μB_per_formula_unit": 0.84, "dimensions_of_bonding": 3, "is_polar": true, "nearest_neighbours_Å": {"La–P": 2.92, "Sr–Sr": 4.16}, "neighbours": {"Sr": "6 Sr at 4.16 Å and 6 La (3 at 4.26 and 3 at 4.29 Å) [anticuboctahedron]", "La1": "3 P at 2.92 Å, 9 La (3 at 4.09 and 6 at 4.16 Å) and 3 Sr at 4.29 Å", "La2": "3 P at 2.92 Å, 9 La (3 at 4.09 and 6 at 4.16 Å) and 3 Sr at 4.26 Å", "P": "6 La at 2.92 Å [PLa₆ octahedron]"}, "lowest_mixture_of_other_formulas": [{"formula": "La6P5", "space_group": "C2/m", "share_of_atoms": 0.55, "formation_energy_eV_per_atom": -1.663, "structure_is_from": "Alexandria"}, {"formula": "Sr", "share_of_atoms": 0.25}, {"formula": "La", "share_of_atoms": 0.2}], "energy_above_that_mixture_meV_per_atom": 55}, "structure": {"cell": {"a": 4.165, "c": 31.12}, "sites": [["Sr", "3a", 0, 0, 0], ["La", "3a", 0, 0, 0.2191], ["La", "3a", 0, 0, 0.4463], ["P", "3a", 0, 0, 0.8325]], "relaxed_in": "r²SCAN+rVV10", "before_relaxation": {"source": "a calculated one from the Alexandria database", "space_group": "R3m", "cell": {"a": 4.145, "c": 31.591}, "sites": [["Sr", "3a", 0, 0, 0], ["La", "3a", 0, 0, 0.2189], ["La", "3a", 0, 0, 0.4484], ["P", "3a", 0, 0, 0.834]]}}, "notes_on_the_results": {"notes": ["Through its 3 P, each La shares edges with 3 La, and corners with 9 La (La–P–La 91 to 180°). That count leaves out Sr.", "The formation energy is relative to fcc Sr (ferromagnetic in r²SCAN+rVV10, unlike the real metal; the moments lower that metal by about 8 meV per Sr atom), double hcp La and black P (measured enthalpies usually start from red P or else from white P, which lies higher)."], "on_the_method": {"known_error": "On compounds with a large volume per atom in our tests, it missed measured formation enthalpies by 0.06 eV per atom and volumes by 1.7% on average. Its competing phases and elements may have used any of our builds. Put on one zero, their energies agreed within 0.13 meV per atom in nine of ten, but about one magnetic run in fifty ended in another state."}}, "run_times": {"relaxation_and_ground_state": ["The learned potential PET-MAD, first guess at the structure, which DFT may not use (4 atoms): 13 s on 4 vCPUs (Intel Xeon).", "r²SCAN+rVV10 single point, 4 runs (4 atoms): from 16 s (392 k-points, light settings) to 31 s (392 k-points, spin-polarised, light settings) on 4 vCPUs, summing to 95 s.", "r²SCAN+rVV10 single point, 3 runs (8 atoms, 196 k-points, spin-polarised, light settings): 16 to 35 s each on 16 vCPUs (AMD EPYC), summing to 78 s.", "r²SCAN+rVV10 relaxation, 4 runs: from 16 s (4 atoms, 1,728 k-points, 4 steps) to 35 s (4 atoms, 1,728 k-points, spin-polarised, 3 steps) on 16 vCPUs (AMD EPYC), summing to 1.8 min.", "r²SCAN+rVV10 relaxation (4 atoms, 338 k-points, 6 steps): 31 s on 4 vCPUs (AMD EPYC).", "r²SCAN+rVV10 single point with band energies, 2 runs (4 atoms, 1,728 k-points, spin-polarised): 31 s (bands at 61 k-points) and 33 s (bands at 180 k-points) on 16 vCPUs (AMD EPYC).", "Together these used 75 vCPU-minutes."]}}